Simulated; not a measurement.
{"formula": "Sm2EuBeO5", "space_group": "P2_1/c", "property": "refractive index and optical absorption", "method": {"name": "r²SCAN by independent particles, moved to HSE06's gap, without excitons, local fields, phonons or spin–orbit coupling", "program": "our DFT code", "known_error": "We have no test on magnets or with 4f electrons held in the core, and in our tests on 54 other crystals with direct gaps over 1.2 eV, it missed the refractive index measured below the gap by 3% on average."}, "notes": ["Spin–orbit coupling, which is left out, may lower the onsets.", "The onsets share the error of HSE06's gap. In our tests on three rock-salt chalcogenides of divalent europium, HSE06's gap was 1 to 1.5 eV narrower than the measured one, and we have no test on its other compounds.", "The remaining notes are on the crystal's structure and ground state.", "Sm is calculated as trivalent, with its 4f electrons held in the core, so their moment and levels are left out. Its PAW file is pslibrary's, regenerated with an added f projector that was set by agreement with VASP.", "r²SCAN can make the volume of a compound of divalent Eu 5% too small. Sm's empty 4f level may really lie below the conduction band, and narrow the gap.", "r²SCAN puts europium's filled 4f states too high, so the real gap may be much wider than r²SCAN's.", "r²SCAN can choose the wrong magnetic order, or give one to a crystal that really has none."], "caution": "Some of these results are doubtful; see the notes after them.", "values": {"refractive_index_at_long_wavelengths": 2.07, "electronic_permittivity": 4.28, "refractive_index_at_589_nm": 2.15, "refractive_index_at_589_nm_by_polarisation": {"along b": 2.13, "nearly perpendicular to the ab plane": 2.14, "at 3° from a": 2.18}, "birefringence_at_long_wavelengths": 0.044, "birefringence_at_589_nm": 0.048, "abbe_number": null, "onset_of_direct_absorption_at_1_per_μm_eV": 2.63, "onset_above_band_gap_eV": 0.13, "onset_of_direct_absorption_at_10_per_μm_eV": 3.22, "direct_absorption_at_589_nm_per_μm": 0, "efficiency_of_an_ideal_solar_cell_0.5_μm_thick_by_direct_absorption_percent": 9.7}, "structure": {"cell": {"a": 7.189, "b": 6.499, "c": 9.44, "beta": 90.3}, "sites": [["Sm", "4e", 0.0233, 0.083, 0.1752], ["Sm", "4e", 0.2507, 0.5963, 0.0236], ["Eu", "4e", 0.4791, 0.0813, 0.1722], ["Be", "4e", 0.2462, 0.1919, 0.9], ["O", "4e", 0.0576, 0.1848, 0.4325], ["O", "4e", 0.2271, 0.6665, 0.7776], ["O", "4e", 0.2322, 0.133, 0.7258], ["O", "4e", 0.2326, 0.5223, 0.4901], ["O", "4e", 0.4394, 0.1937, 0.4334]], "relaxed_in": "r²SCAN", "starting_structure": "a measured one from the Crystallography Open Database"}, "ground_state": {"method": "r²SCAN", "program": "our DFT code", "energy_above_hull_meV_per_atom": 0, "magnetic_order_without_the_4f_moments_of_Sm": "ferromagnetic", "kind_of_order_is_decided_in_this_method": false}, "notes_on_the_results": {"notes": ["Every transition is moved up by 1.73 eV, which makes the least direct gap 2.51 eV, as in HSE06. That is also its band gap, to within 0.02 eV.", "The transition across r²SCAN's least direct gap, at Γ, is weak: its Kane energy 2|p|²/m is 0.05 eV, as a mean over polarisations. That is summed over the 2 transitions within about 0.03 eV of the lowest. No transition at that point up to 3.0 eV higher has a mean Kane energy of 1 eV.", "Some polarisation reaches 1 per μm at 2.56 eV, and at 2.71 eV all of them do, a spread of 0.15 eV. The first polarisation lies at 11° from c and the last at 21° from a, 81° apart.", "Up to 10 eV, the mean ε₂, smoothed, has a peak of 1.6 at 3.4 eV.", "The mean index rises by 0.1183 from 656 to 486 nm, for an Abbe number of 9.7, which doesn't count, since the crystal absorbs at or near those wavelengths.", "Sunlight (AM1.5G) offers 6.2 mA/cm² above the band gap of 2.50 eV, of which a film 500 nm thick on a mirror, with no reflection at its front, absorbs 4.8. With only the radiative loss of a perfect absorber with that gap, a film's efficiency would be 9.7%. That is as uncertain as the absorption near the edge.", "The shift exceeds the gap that it corrects, so the strength of the absorption near the edge is uncertain. Where that absorption is strong, the index is uncertain too, even at long wavelengths. In a magnet one shift for all transitions is crude, and those within an ion's own shell, which colour many such crystals, are missing. The 4f electrons of Sm are held in the core, so every transition from or to them is missing, and the real crystal can absorb light below these onsets. r²SCAN misplaces the f levels of Eu, so the transitions from or to them are unreliable.", "The remaining notes are on the crystal's structure and ground state.", "The magnetic order is undecided, since the lowest states are too close to rank with confidence.", "The gap depends on the order: in r²SCAN and on the same k-points, another state, with opposed spins and no net moment, has a gap that is 0.11 eV wider."]}, "run_times": {"this_property": ["Our DFT code, HSE06 single point with band energies (36 atoms, 18 k-points, bands at 6 k-points, spin-polarised): 19 min on 16 vCPUs (AMD EPYC).", "Our DFT code, r²SCAN single point with independent-particle optics, 2 runs (36 atoms, 96 k-points, spin-polarised): 1.8 min (1 k-point for the optics, 133 empty bands) and 42 min (187 empty bands) on 16 vCPUs (AMD EPYC).", "Together these used 17 vCPU-hours."]}}